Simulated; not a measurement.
{"formula": "Ba3Lu4O9", "space_group": "R3", "property": "core-level shift in X-ray photoemission", "of": {"line": "Lu 4d", "reference": "lutetium, in space group 194"}, "method": {"name": "r²SCAN without spin–orbit coupling, with a core electron taken out of one atom in a supercell of 64 atoms, and the valence electrons relaxed (ΔSCF). Our own script subtracts the reference crystal's result", "program": "VASP 6.6.1, with our DFT code and pydefect 0.10.1 for a charged supercell's images", "known_error": "We have set no line of Lu against a measurement, and it may miss by more than other elements' did. In our tests on 16 lines of oxides with a gap, 11 shifts were 0.4 to 1.5 eV above the measured ones, by 1.1 on average, and the others, which were Ti's and those of the narrow-gap Bi₂O₂Se, were up to 0.8 below them."}, "notes": ["The hole leaves the supercell charged. The screening part includes a correction of +0.51 eV for its periodic images, with the electrons' permittivity of 4.0 to 4.1 that our DFT code gives in r²SCAN.", "Counted from the valence band's top, as the known error's measurements of such crystals are too, a shift tells as much of that top as of the atom's charge. Counted from the Fermi level, as most spectra are, the line would lie higher by up to that top's real distance from the conduction band. The top is r²SCAN's, whose error differs between kinds of state, so a small shift between two crystals with unlike tops may be the functional's.", "The f states of Lu are treated as ordinary bands, without spin–orbit coupling or a correction for their correlation. If they lie at the valence band's top, the energy, which is counted from there, is less sure than usual.", "The sites of Lu are numbered as the structure lists them, and a value without a site is the mean over its atoms.", "A positive shift is a higher binding energy than the reference's. The initial-state part is from the level's depth in the ground state, and the screening part is positive where the hole is screened less well than in the reference. Satellites, vibrations and surfaces are left out.", "The level's depth is from the crystal's own cell, and the screening part from two runs of the supercell with the same settings, with the hole and without. There the hole's atom is a species of its own, and the others may have softer PAW files.", "The reference was calculated at its structure as relaxed in r²SCAN.", "The remaining notes are on the crystal's structure and ground state.", "The gap in r²SCAN is typically 20 to 30% too narrow, by our tests."], "values": {"binding_energy_shift_eV": -1.71, "initial_state_part_eV": -3.6, "screening_part_eV": 1.89, "binding_energy_shift_by_site_eV": {"Lu1": -1.88, "Lu2": -1.57, "Lu3": -1.59, "Lu4": -1.78}, "initial_state_part_by_site_eV": {"Lu1": -3.77, "Lu2": -3.47, "Lu3": -3.49, "Lu4": -3.66}, "screening_part_by_site_eV": {"Lu1": 1.89, "Lu2": 1.9, "Lu3": 1.9, "Lu4": 1.88}, "counted_from": "the valence band's top", "reference_counted_from": "the Fermi level"}, "structure": {"cell": {"a": 5.999, "c": 24.866}, "sites": [["Ba", "3a", 0, 0, 0], ["Ba", "3a", 0, 0, 0.1617], ["Ba", "3a", 0, 0, 0.5829], ["Lu", "3a", 0, 0, 0.2987], ["Lu", "3a", 0, 0, 0.4233], ["Lu", "3a", 0, 0, 0.7373], ["Lu", "3a", 0, 0, 0.8623], ["O", "9b", 0.0009, 0.5412, 0.5808], ["O", "9b", 0.0137, 0.443, 0.0247], ["O", "9b", 0.1134, 0.7646, 0.4683]], "relaxed_in": "r²SCAN", "starting_structure": "a calculated one from the Materials Project"}, "ground_state": {"method": "r²SCAN", "program": "our DFT code", "energy_above_hull_meV_per_atom": 0, "magnetic_order": "none"}, "notes_on_the_results": {"notes": ["Only the shift is given, since we have no measured line of the reference to set a scale."]}, "run_times": {"this_property": ["Our DFT code, r²SCAN DFPT permittivity and Born charges with their ground state (16 atoms, 49 k-points, 49-point k-mesh for the density and further k-points of its own for the field's response): 20 s on 16 vCPUs (AMD EPYC).", "pydefect, image-charge correction: 2 s on 4 vCPUs (Intel Xeon).", "Its runs, timed or not, include those on its reference."]}}